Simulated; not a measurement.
{"formula": "PbCrSn2Cl8", "space_group": "P-1", "property": "magnetic ground state among collinear orders", "method": {"name": "r²SCAN+U+rVV10 (U = 1 eV on Cr)", "program": "dft", "known_error": "On oxides and halides with a U in our tests, it told rightly whether a magnet has a net moment or is an antiferromagnet in 158 of 184, missed measured ordered moments by 0.3 μB on average, and gave an order to 10 of 11 that really have none. Its competing phases and elements may have used any of our builds. Put on one zero, their energies agreed within 0.13 meV per atom in nine of ten, but about one magnetic run in fifty ended in another state."}, "notes": ["The moments are spins alone, and a site's is that within a sphere whose radius is about 0.4 of its atom's shortest bond.", "The values with spin–orbit coupling rest on a further run, with no atom moved and the spins started along c. All the others leave it out.", "In our tests on five chlorides and bromides, the gap in r²SCAN with a U was up to 1.5 eV too narrow."], "caution": "Some of these results are doubtful; see the notes after them.", "values": {"magnetic_order": "antiferromagnetic", "kind_of_order_is_decided_in_this_method": true, "net_moment_μB_per_formula_unit": 0.0, "site_moments_μB": {"Cr": [3.46, -3.46]}, "with_spin_orbit": {"sizes_of_spin_moments_μB": {"Cr": 3.46}}, "without_it_on_the_same_k_points": {"sizes_of_spin_moments_μB": {"Cr": 3.46}}, "list_of_orders": [{"order": "the ground state's order (spins opposed in all of the Cr–Cr pairs at 5.92 Å, none at 6.73 Å and all at 8.44 Å)", "energy_meV_per_magnetic_atom": -1.2}, {"order": "spins opposed in all of the Cr–Cr pairs at 5.92 Å, all at 6.73 Å and all at 8.44 Å", "energy_meV_per_magnetic_atom": -1.2}, {"order": "spins opposed in none of the Cr–Cr pairs at 5.92 Å, all at 6.73 Å and all at 8.44 Å", "energy_meV_per_magnetic_atom": -1.0}, {"order": "spins opposed in all of the Cr–Cr pairs at 5.92 Å, none at 6.73 Å and none at 8.44 Å", "energy_meV_per_magnetic_atom": -0.7}, {"order": "parallel spins", "energy_meV_per_magnetic_atom": 0}]}, "structure": {"cell": {"a": 5.916, "b": 6.733, "c": 8.445, "alpha": 88.43, "beta": 89.56, "gamma": 87.51}, "sites": [["Pb", "1a", 0, 0, 0], ["Cr", "1b", 0, 0, 0.5], ["Sn", "2i", 0.5305, 0.4929, 0.7331], ["Cl", "2i", 0.2135, 0.8277, 0.7127], ["Cl", "2i", 0.2581, 0.8974, 0.2917], ["Cl", "2i", 0.2475, 0.3428, 0.5431], ["Cl", "2i", 0.2669, 0.3347, 0.9607]], "relaxed_in": "r²SCAN+U+rVV10 (U = 1 eV on Cr)", "starting_structure": "a calculated one from the Alexandria database"}, "ground_state": {"method": "r²SCAN+U+rVV10", "program": "dft", "energy_above_hull_meV_per_atom": 70}, "notes_on_the_results": {"notes": ["By their coarse meshes of k-points, the list's energies can be several meV off.", "Spins are opposed in all of the Cr–Cr pairs at 5.92 Å and in none at 6.73 Å. The spins form alternating (101) layers, 4.9 Å apart.", "This is the lowest state found from 12 collinear starts. The list's distances and energies, per Cr, are from rougher runs with fewer k-points, on the structure relaxed from parallel spins. With the full k-points, and relaxed only where that promised a gain, this state lies 1.2 meV per Cr below parallel spins. Relaxing this order promised next to no gain, so its structure is the one to which the parallel start relaxed. The list leaves out further states, from −0.6 up.", "The electrons with a U may settle in several states, and this is the lowest that a search found in this cell."]}}